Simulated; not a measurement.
{"formula": "Ta5Si3", "space_group": "I4/mcm", "property": "relaxed structure and ground state", "method": {"name": "vdW-DF3-opt2", "program": "VASP 6.6.1", "in_general": "The crystal is relaxed with density functional theory in VASP, a plane-wave PAW code, using vdW-DF3-opt2, a nonlocal van der Waals functional, with spin. DFT starts from a learned potential's guess (PET-MAD or PET-OMat) where that lies near the starting structure, and from the starting structure too where the guess goes far. A few collinear magnetic orders are tried wherever a moment survives, and the relaxation keeps the starting symmetry unless such an order lowers it. All this is at 0 K, for perfectly ordered crystals, without zero-point energy, spin–orbit coupling or a Hubbard U. VASP gives the energies, forces and stresses, and our own optimiser moves the atoms and the cell, with the stress corrected for the finite cutoff."}, "values": {"volume_Å3_per_atom": 15.81, "density_g_per_cm3": 12.98, "formation_energy_eV_per_atom": -0.596, "band_gap_eV": 0.0, "magnetic_order": "none"}, "structure": {"cell": {"a": 6.529, "c": 11.869}, "sites": [["Ta", "4c", 0, 0, 0], ["Ta", "16l", 0.1643, 0.6643, 0.1507], ["Si", "4a", 0, 0, 0.25], ["Si", "8h", 0.3695, 0.8695, 0]], "relaxed_in": "vdW-DF3-opt2", "starting_structure": "a measured one from the Crystallography Open Database", "before_relaxation": {"space_group": "I4/mcm", "cell": {"a": 6.517, "c": 11.873}, "sites": [["Ta", "4c", 0, 0, 0], ["Ta", "16l", 0.166, 0.666, 0.15], ["Si", "4a", 0, 0, 0.25], ["Si", "8h", 0.375, 0.875, 0]]}}, "measured": ["Measured at an unlisted temperature: a = 6.517 Å and c = 11.873 Å (Planseeberichte für Pulvermetallurgie 9, 54, 1961; COD 1528331). The relaxed volume is 0.3% larger. In the measured cell, the relaxed fractional coordinates put every atom within 0.06 Å of its measured place. One Si atom's nearest Si in the measured crystal lies at 2.30 Å, and in the relaxed one those two lie 2.41 Å apart. Either the calculation or the measurement may be at fault, since published coordinates are often much less sure than the cell."], "notes_on_the_results": {"notes": ["Relaxed Ta₅Si₃: space group I4/mcm, 16 atoms in the primitive cell, 15.81 Å³ per atom, 12.98 g/cm³", "Neighbours: Ta1 has 6 Si (4 at 2.56 and 2 at 2.97 Å) and 8 Ta at 3.03 Å. Ta2 has 5 Si (1 at 2.61, 2 at 2.64 and 2 at 2.71 Å) and 10 Ta at 2.84 to 3.45 Å. Si1 has 10 Ta (8 at 2.71 and 2 at 2.97 Å). Si2 has 1 Si at 2.41 Å and 8 Ta (2 at 2.56, 2 at 2.61 and 4 at 2.64 Å).", "Formation energy: −0.596 eV per atom, from bcc Ta (space group Im-3m) and Si (space group Fd-3m).", "Magnetism: no moments. No lower state came from starting with parallel spins.", "Band gap (vdW-DF3-opt2): none, so it is a metal. The density of states at the Fermi level, averaged over about 0.1 eV, is 0.36 per eV per atom."]}, "run_times": {"this_calculation": ["VASP, vdW-DF3-opt2 single point, 4 runs (16 atoms): from 42 s (5×5×5 k-mesh, light settings) to 81 s (5×5×5 k-mesh, spin-polarised, light settings) on 32 vCPUs, summing to 4.1 min.", "The learned potential PET-OMat, finite-difference Hessian to precondition DFT's relaxation, 2 runs (16 atoms): 8 to 9 s each on 4 vCPUs (Intel Xeon).", "VASP, vdW-DF3-opt2 relaxation, 2 runs (16 atoms, 3 steps): 3.0 min (75 k-points) and 5.7 min (200 k-points) on 32 vCPUs (Intel Xeon).", "VASP, vdW-DF3-opt2 single point with band energies (16 atoms, 200 k-points, bands at 61 k-points): 2.1 min on 32 vCPUs (Intel Xeon).", "Together these used 7.9 vCPU-hours."]}}